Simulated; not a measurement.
{"material": "amorphous Ag₂₁Sb₇S₇₂", "nominal_atomic_percent": {"Ag": 21.0, "S": 72.0, "Sb": 7.0}, "how_its_cells_were_made": "The learned potential PET-MAD-S 1.6 cooled 6 melts of about 100 atoms (starting temperature 800 to 1000 K) at 9.2 to 11 K/ps, under 1 GPa and with its pressure corrected to DFT's, to 45% of their starting temperature, and then to 300 K in a few ps. VASP, in r²SCAN+rVV10 without spin, then relaxed each glass's atoms and volume at 0 K. The melts were cooled under a load, which was chosen to bring six trial glasses near their measured densities. So fast a quench leaves more disorder than a real glass has, and the composition may really crystallise or unmix.", "cell": "Number 4 of 6. One cell's values scatter about the glass's.", "atoms_in_the_cell": {"Ag": 21, "S": 72, "Sb": 7}, "structure": {"method": "A learned potential's quench, last relaxed in r²SCAN+rVV10 by our DFT code.", "cubic_cell_side_angstrom": 13.161, "positions_angstrom": {"Ag": [[7.01, 7.67, 9.05], [12.5, 7.88, 11.64], [5.37, 8.54, 4.46], [12.35, 11.48, 1.51], [11.01, 6.7, 3.28], [10.2, 6.33, 7.3], [10.36, 6.66, 0.34], [6.39, 5.63, 11.23], [12.83, 5.42, 7.51], [6.79, 10.17, 6.84], [5.78, 4.96, 6.17], [2.22, 3.3, 4.14], [0.37, 10.71, 10.86], [0.21, 1.18, 5.37], [2.91, 11.61, 7.88], [7.14, 0.22, 4.69], [6.62, 12.3, 10.51], [4.3, 1.61, 5.98], [9.05, 3.8, 3.96], [3.23, 9.97, 11.72], [1.95, 3.59, 1.24]], "S": [[8.56, 11.39, 5.57], [5.04, 11.98, 0.78], [3.26, 8.88, 3.13], [13.1, 3.72, 4.82], [1.44, 3.43, 11.92], [8.53, 3.52, 6.55], [9.97, 1.91, 9.5], [5.97, 9.98, 9.26], [7.98, 12.85, 12.43], [7.26, 2.92, 11.52], [4.49, 12.06, 12.05], [3.14, 3.74, 10.83], [2.22, 0.04, 2.61], [10.66, 8.55, 9.39], [9.74, 9.91, 8.05], [12.22, 1.08, 12.45], [7.58, 8.33, 1.36], [7.05, 12.61, 0.95], [12.17, 6.95, 5.61], [9.48, 5.52, 9.64], [12.21, 10.61, 5.19], [8.66, 7.33, 5.54], [5.69, 5.33, 8.8], [11.14, 4.85, 10.67], [12.49, 4.03, 1.53], [0.25, 0.25, 3.01], [5.53, 2.38, 12.7], [9.17, 7.5, 10.41], [7.12, 9.7, 2.87], [12.58, 6.13, 1.43], [10.0, 11.9, 2.16], [1.92, 8.79, 6.23], [10.22, 0.5, 3.17], [11.29, 12.67, 11.58], [1.09, 11.25, 13.13], [2.2, 4.8, 7.2], [8.64, 6.28, 3.75], [3.9, 9.93, 9.31], [4.35, 6.91, 8.5], [8.22, 5.54, 13.07], [2.96, 6.56, 12.43], [0.3, 11.26, 8.51], [6.71, 7.43, 6.2], [2.98, 5.77, 1.74], [8.69, 3.53, 12.8], [11.13, 0.76, 6.5], [9.32, 11.63, 9.03], [0.1, 1.93, 9.14], [5.92, 1.92, 7.94], [2.16, 0.54, 6.79], [4.36, 2.32, 3.61], [1.97, 1.46, 8.64], [4.87, 12.47, 4.62], [5.68, 13.1, 8.36], [7.47, 9.2, 12.73], [2.62, 1.23, 0.99], [11.72, 3.42, 3.31], [10.9, 9.14, 0.03], [12.73, 5.92, 10.0], [6.17, 4.62, 2.15], [13.07, 9.69, 3.54], [4.31, 2.06, 11.11], [3.06, 5.57, 5.52], [4.48, 10.92, 5.89], [7.71, 1.65, 6.78], [2.48, 6.25, 8.77], [1.73, 8.17, 12.57], [8.45, 1.53, 3.05], [9.4, 10.04, 12.18], [5.91, 3.65, 3.97], [4.89, 6.22, 2.22], [4.78, 7.3, 12.3]], "Sb": [[2.28, 10.65, 4.47], [12.76, 9.07, 7.12], [11.44, 13.11, 9.02], [1.43, 0.31, 12.11], [1.35, 7.27, 4.22], [10.89, 2.96, 7.54], [9.41, 9.98, 3.86]]}}, "density": {"method": "The volume that VASP's r²SCAN+rVV10 gave after the learned potential's quench.", "known_error": "It was about 4% under the measured density in 32 chalcogenide glasses and films.", "g_per_cm3": 3.95}, "thermal_conductivity": {"method": "Calculated by the harmonic theory of Allen and Feldman, in r²SCAN+rVV10 without spin, by our plane-wave PAW DFT code. That relaxed the cell's atoms again at its volume, to 0.003 eV/Å, and found its force constants by perturbation theory, at 420 eV and Γ. They were interpolated to 4×4×4 wavevectors. The long-ranged forces of the Born charges are left out in this cell, where the filled and empty levels at that k-point, which may be a defect's, lie within 0.5 eV, and the levels there are smeared by 0.05 eV. A mode's diffusivity sums its couplings to the others by the heat flux, and we gave that sum's delta function a Gaussian's standard deviation of 0.51 meV, which is four spacings of the lower half of the modes. The modes have Bose–Einstein statistics, and the structure is frozen at every temperature. Anharmonicity, the long free paths of sound waves, any electrons' heat and a film's interfaces are left out.", "known_error": "It usually reads low, and it failed its check on changes. For about 35 chalcogenide glasses and films at room temperature, it gave a median of about 0.75 of the measured value, and 0.6 to 1.15 for eight in ten. Most bulk selenides read about 0.7, as did Ge₂Sb₂Te₅, the best-measured film, while one laboratory's films and two Te-rich glasses mostly read high. It followed the changes among bulk Ge–Ga–Se glasses, but among like tellurides it did worse than assuming none. Other temperatures are unchecked, and many such glasses soften or crystallise below 600 K.", "at_300_k_w_per_m_k": 0.201, "along_x_y_and_z_at_300_k_w_per_m_k": [0.228, 0.191, 0.186], "by_temperature_w_per_m_k": {"100 K": 0.172, "150 K": 0.188, "200 K": 0.195, "250 K": 0.199, "300 K": 0.201, "400 K": 0.204, "500 K": 0.205, "600 K": 0.205}}, "run_times": ["r²SCAN+rVV10 relaxation, perturbation theory and Allen–Feldman sums in our DFT code (100 atoms): 742 s on 16 vCPUs (AMD EPYC)."]}